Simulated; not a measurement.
{"formula": "MgMn2O4", "space_group": "Cm", "property": "spontaneous polarisation and its reversal", "method": {"name": "r²SCAN+U (U = 1.7 eV on Mn), with a search for a non-polar structure from which the Berry phase could be followed, at 0 K", "program": "The DFT code, with our own scripts for that search", "known_error": "The search can miss a real ferroelectric, as in our tests it did NaNO₂, which reverses by turning its groups."}, "notes": ["The remaining notes are on the crystal's structure and ground state.", "In our tests on oxides, the gap in r²SCAN with a U missed measured ones by 0.5 eV on average, and was about as often too wide as too narrow.", "r²SCAN+U can choose the wrong magnetic order, or give one to a crystal that really has none."], "structure": {"cell": {"a": 10.19, "b": 6.014, "c": 6.002, "beta": 125.16}, "sites": [["Mg", "2a", 0, 0, 0], ["Mg", "2a", 0.3756, 0, 0.6034], ["Mn", "2a", -0.0001, 0, 0.5021], ["Mn", "2a", 0.6223, 0, 0.3965], ["Mn", "4b", 0.2491, 0.2497, 0.0013], ["O", "2a", 0.2278, 0, 0.714], ["O", "2a", 0.2447, 0, 0.2005], ["O", "2a", 0.7564, 0, 0.8075], ["O", "2a", 0.773, 0, 0.2867], ["O", "4b", 0.0136, 0.2249, 0.7494], ["O", "4b", 0.4838, 0.2796, 0.2508]], "relaxed_in": "r²SCAN+U (U = 1.7 eV on Mn)", "starting_structure": "a calculated one from the Alexandria database"}, "values": {"spontaneous_polarisation_μC_per_cm2": null, "switching_barrier_upper_bound_meV_per_atom": null, "polar_well_depth_upper_bound_meV_per_atom": null, "ideal_switching_field_upper_bound_MV_per_cm": null}, "ground_state": {"method": "r²SCAN+U", "program": "dft", "energy_above_hull_meV_per_atom": 18, "magnetic_order": "antiferromagnetic"}, "notes_on_the_results": {"notes": ["No polarisation is given. It would be the change from a non-polar structure that lies halfway between the crystal and a copy with its whole polarisation reversed. No such structure was found in the crystal's own cell that the atoms could reach by moving directly, without colliding. A non-polar structure that leads to no such copy may still lie nearby. Each atom is taken straight to a nearby place of its kind in the reversed copy, so routes on which a group turns far, and most on which layers slide, aren't tried. Nor are those in which spins turn over, or electrons hop between atoms.", "The remaining notes are on the crystal's structure and ground state.", "The crystal lies 18 meV per atom above another structure of this formula, a measured one (COD 1528844) in space group I4_1/amd."]}}